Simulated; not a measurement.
{"material": "amorphous SiO₂/largely crystalline HfO₂ with an oxide layer of 75% Th and 25% Sr", "family": "dipole layers between amorphous silica and largely crystalline hafnia", "design": {"dopant": "Sr", "codopant": "Th", "share": 75}, "added_cations_1e14_per_cm2": {"Sr": 1.81, "Th": 5.44}, "method": "Learned potentials made this structure. NEP89 quenched the two films, and PET-MAD relaxed them, and then, with every mass set to 25 u, melted the middle of the stack at 5000 K, held it at 3200 K for 4.5 ps, cooled it to 1400 K in 9 ps and then to 100 K, and relaxed it. r²SCAN at 500 eV (PAW, Γ point, dipole correction) then relaxed it for up to 12 steps, towards 0.12 eV/Å. Atoms tagged 0 stayed where the potentials put them, and those tagged 2 moved as one body. The undoped stacks' and crystalline oxides' values were calculated beforehand in the DFT code, with the same PAW files. A threshold shift is the vacuum step of a blank, which is the same stack with a layer of HfO₂, less this stack's.", "check_against_measurements": "This method missed its check: for six elements, differences between mean shifts were 0.32 V off, where 0.25 was allowed and predicting no change gives 0.44. That supports a large change's direction, and not its size. The other quantities are unchecked. Measured with Sr alone, in other stacks: the most negative of five caps of unknown dose (Kirsch et al., Applied Physics Letters, 2008), whose shifts were 0.25 to 0.6 V in size (Sivasubramani et al., VLSI Symposium 2007). No measured shift was compared for Th.", "limits": "There is no silicon channel, gate metal or fixed charge, and the layer was put at the interface by hand. The potentials have no explicit long-range electrostatics. PET-MAD's energies favour large dipoles more than r²SCAN's do, so it probably exaggerates differences between layers. The slab's free faces can set its gap. The melt's height is fixed by an assumed volume for each oxide, which the added thickness mostly repeats.", "note": "This is one small glass. Its step scatters from glass to glass by 0.6 to 1.2 V, depending on the layer, so only the mean of many is a prediction. A state's shares are as the DFT code divides it among the atoms, and another division would give other shares.", "zero_of_the_shifts": "The blank only adds HfO₂ to HfO₂, which should shift nothing, yet its vacuum step lies 0.26 ± 0.05 V from that of the stack with no layer, for an unknown cause. So the zero of these shifts is unsure by about that much, and those from the blank were mostly more negative than the measured ones.", "threshold_shift_of_all_cells_V": {"mean": -0.555, "standard_error": 0.072, "cells": 128, "mean_from_the_stack_with_no_layer": -0.291}, "r2SCAN": {"vacuum_step_hafnia_less_silica_eV": -1.498, "slab_gap_eV": 3.683, "highest_filled_state_shares": {"Si": 0.04, "O": 0.95, "Hf": 0.0, "Th": 0.0, "Sr": 0.01}, "lowest_empty_state_shares": {"Si": 0.0, "O": 0.39, "Hf": 0.61, "Th": 0.0, "Sr": 0.0}, "threshold_shift_V": -0.03, "largest_force_left_eV_per_angstrom": 0.089, "dopants": {"Sr": {"effective_coordination_number": 4.71, "oxygen_bond_angstrom": 2.451, "share_of_its_oxygens_on_Si": 0.9, "share_of_its_oxygens_on_Hf": 0.2}, "Th": {"effective_coordination_number": 6.02, "oxygen_bond_angstrom": 2.337, "share_of_its_oxygens_on_Si": 0.37, "share_of_its_oxygens_on_Hf": 0.63}}, "Si_O_Si_bridges": 41, "oxygens_on_one_Si": 14, "O_O_bonds": 0}, "structure_from_the_learned_potentials": {"cell_angstrom": [10.5, 10.5, 30.0], "elements": "Si O O O O O O O O O Si O Si O O Si Si Si O O O O Si O O O O O Si O O Si O O O Si Si O O O O O O O O Si O Si O O Si Si Si O Si Si Si Si O O Si O O Si O O O Si O O Si O O O Hf Hf Hf O O Hf Hf O O O O Hf O O O Hf O O Hf O O O Hf O O Hf Hf Hf O Hf O O O O Hf O Hf O O O Hf Hf O O O O Hf O Hf O Hf O O O O Hf O O O O O O O Hf O O O O Hf Hf Th O Th O O O O O Sr Th O Th Sr O O O O O Th O O Th", "tags": "1011111110001011000010010010010011111100010010001011111110001100110001112112111111112222111212121212212112212222211121222121221212221121112112221111111111111111111111", "positions_angstrom": [[6.554, 4.06, 11.87], [1.604, 3.578, 8.78], [8.824, 1.701, 9.763], [0.118, 2.957, 10.939], [9.695, 8.333, 11.839], [8.204, 9.666, 10.026], [5.777, 2.681, 12.31], [5.884, 4.711, 10.515], [4.456, 8.234, 12.535], [5.848, 6.997, 9.143], [1.526, 3.075, 7.247], [8.261, 9.441, 5.516], [9.104, 2.462, 11.194], [1.726, 1.472, 7.182], [8.986, 8.374, 15.48], [0.482, 7.66, 12.651], [8.939, 3.014, 6.162], [4.393, 4.19, 7.189], [9.164, 0.213, 7.639], [5.529, 4.785, 6.131], [1.632, 1.086, 12.392], [5.599, 0.946, 6.345], [9.341, 0.075, 6.022], [1.864, 7.897, 11.832], [7.541, 5.536, 7.7], [2.897, 3.779, 6.584], [4.128, 0.403, 11.684], [0.413, 10.182, 5.76], [8.28, 0.438, 8.96], [0.229, 6.075, 12.94], [4.138, 5.215, 8.422], [7.196, 8.347, 6.148], [1.663, 4.916, 11.176], [7.033, 8.054, 11.807], [2.243, 0.412, 9.867], [1.678, 1.985, 13.736], [2.889, 9.723, 9.014], [3.164, 2.014, 14.438], [1.435, 9.415, 8.0], [3.192, 10.084, 6.111], [8.231, 4.339, 5.459], [8.774, 1.425, 12.343], [5.116, 2.912, 7.885], [6.744, 0.899, 8.674], [8.425, 7.005, 9.878], [7.1, 5.345, 6.141], [7.702, 2.66, 7.186], [7.386, 6.855, 8.644], [3.924, 6.308, 10.867], [7.171, 6.848, 5.46], [1.53, 3.516, 10.389], [4.932, 5.768, 9.745], [2.81, 1.101, 11.244], [8.082, 3.74, 11.364], [3.4, 7.754, 11.347], [8.366, 8.261, 10.902], [6.05, 8.508, 13.066], [1.708, 10.411, 6.743], [7.702, 8.119, 7.678], [9.097, 1.572, 5.37], [7.213, 3.973, 17.411], [8.482, 3.546, 18.328], [4.488, 10.1, 8.34], [6.295, 1.896, 7.483], [3.371, 8.518, 9.925], [0.766, 1.139, 14.779], [5.653, 8.899, 6.166], [4.717, 10.113, 6.731], [10.487, 3.394, 6.673], [2.843, 2.69, 10.862], [1.518, 5.058, 12.79], [2.774, 5.841, 13.411], [4.727, 5.994, 24.629], [1.186, 6.023, 20.99], [4.969, 6.103, 18.88], [6.165, 9.497, 23.103], [7.606, 0.933, 20.525], [4.934, 6.534, 16.921], [6.089, 9.288, 17.142], [0.182, 9.498, 19.158], [2.752, 7.862, 20.553], [9.857, 6.789, 17.417], [6.757, 9.433, 20.706], [4.134, 7.947, 19.018], [2.285, 5.996, 24.578], [0.915, 2.496, 23.097], [9.977, 9.496, 24.629], [5.051, 0.747, 22.811], [3.653, 4.443, 18.542], [4.85, 2.382, 18.506], [8.857, 5.68, 20.264], [10.3, 7.746, 22.815], [5.403, 9.556, 18.918], [5.052, 7.745, 22.816], [0.324, 9.636, 17.14], [10.301, 4.247, 22.813], [0.42, 7.935, 16.041], [2.285, 2.496, 24.571], [2.555, 8.874, 15.872], [8.831, 4.244, 24.206], [6.168, 2.496, 23.108], [7.548, 4.132, 20.489], [9.977, 5.995, 24.629], [7.682, 7.476, 20.544], [3.694, 5.996, 20.564], [5.051, 4.244, 22.815], [2.326, 0.743, 22.616], [6.34, 2.538, 21.018], [0.916, 5.997, 23.103], [2.285, 9.499, 24.576], [3.579, 4.243, 24.204], [7.536, 2.498, 24.585], [7.579, 4.241, 22.622], [0.605, 8.438, 14.043], [2.498, 4.33, 20.434], [10.488, 6.314, 19.234], [7.578, 0.751, 22.622], [1.047, 4.532, 18.896], [7.578, 7.745, 22.621], [4.726, 9.495, 24.627], [3.579, 0.744, 24.201], [8.853, 2.591, 20.75], [6.165, 5.994, 23.105], [3.698, 2.538, 20.225], [3.58, 7.744, 24.205], [7.536, 9.499, 24.576], [6.372, 5.898, 20.976], [2.329, 4.247, 22.617], [1.243, 9.542, 20.954], [8.83, 7.745, 24.205], [9.979, 2.494, 24.626], [10.3, 0.745, 22.811], [1.723, 6.292, 16.053], [6.001, 7.574, 14.404], [4.726, 2.493, 24.63], [1.252, 2.556, 20.928], [0.922, 2.474, 17.019], [2.742, 0.727, 20.516], [7.536, 5.997, 24.578], [9.439, 8.101, 19.898], [3.688, 2.332, 16.923], [2.328, 7.745, 22.621], [0.916, 9.496, 23.101], [8.831, 0.745, 24.206], [7.26, 7.478, 16.428], [7.462, 5.188, 16.445], [10.372, 2.429, 19.024], [9.201, 0.363, 19.403], [3.928, 0.445, 18.61], [3.851, 9.601, 20.855], [4.053, 4.658, 15.337], [1.279, 3.607, 13.574], [6.342, 0.648, 11.347], [2.275, 4.213, 16.666], [6.57, 9.966, 13.434], [2.213, 0.518, 16.516], [9.261, 10.316, 13.945], [6.339, 4.8, 13.301], [6.227, 4.295, 18.786], [1.424, 7.793, 18.995], [6.353, 1.003, 18.977], [1.434, 0.654, 18.942], [3.744, 7.064, 15.012], [6.718, 7.334, 18.829], [6.296, 2.822, 16.728], [5.271, 3.133, 14.5]]}, "structure_after_r2SCAN": {"cell_angstrom": [10.5, 10.5, 30.0], "elements": "Si O O O O O O O O O Si O Si O O Si Si Si O O O O Si O O O O O Si O O Si O O O Si Si O O O O O O O O Si O Si O O Si Si Si O Si Si Si Si O O Si O O Si O O O Si O O Si O O O Hf Hf Hf O O Hf Hf O O O O Hf O O O Hf O O Hf O O O Hf O O Hf Hf Hf O Hf O O O O Hf O Hf O O O Hf Hf O O O O Hf O Hf O Hf O O O O Hf O O O O O O O Hf O O O O Hf Hf Th O Th O O O O O Sr Th O Th Sr O O O O O Th O O Th", "tags": "1011111110001011000010010010010011111100010010001011111110001100110001112112111111112222111212121212212112212222211121222121221212221121112112221111111111111111111111", "positions_angstrom": [[6.568, 4.13, 11.846], [1.604, 3.578, 8.78], [8.831, 1.713, 9.745], [0.119, 2.995, 10.927], [9.684, 8.388, 11.829], [8.184, 9.678, 10.033], [5.796, 2.779, 12.377], [5.86, 4.699, 10.48], [4.445, 8.283, 12.502], [5.848, 6.997, 9.143], [1.526, 3.075, 7.247], [8.261, 9.441, 5.516], [9.098, 2.522, 11.149], [1.726, 1.472, 7.182], [9.025, 8.696, 15.519], [0.473, 7.696, 12.621], [8.939, 3.014, 6.162], [4.393, 4.19, 7.189], [9.164, 0.213, 7.639], [5.529, 4.785, 6.131], [1.645, 1.13, 12.418], [5.599, 0.946, 6.345], [9.341, 0.075, 6.022], [1.842, 7.941, 11.782], [7.541, 5.536, 7.7], [2.897, 3.779, 6.584], [4.127, 0.418, 11.653], [0.413, 10.182, 5.76], [8.28, 0.438, 8.96], [0.187, 6.114, 12.862], [4.138, 5.215, 8.422], [7.196, 8.347, 6.148], [1.674, 4.961, 11.125], [7.027, 7.996, 11.784], [2.226, 0.408, 9.88], [1.714, 2.101, 13.723], [2.882, 9.731, 9.008], [3.205, 2.193, 14.394], [1.435, 9.415, 8.0], [3.192, 10.084, 6.111], [8.231, 4.339, 5.459], [8.745, 1.529, 12.324], [5.116, 2.912, 7.885], [6.744, 0.899, 8.674], [8.443, 7.01, 9.864], [7.1, 5.345, 6.141], [7.702, 2.66, 7.186], [7.386, 6.855, 8.644], [3.93, 6.322, 10.873], [7.171, 6.848, 5.46], [1.534, 3.54, 10.382], [4.921, 5.781, 9.738], [2.804, 1.117, 11.244], [8.077, 3.802, 11.292], [3.386, 7.77, 11.317], [8.355, 8.267, 10.889], [6.06, 8.549, 13.004], [1.708, 10.411, 6.743], [7.702, 8.119, 7.678], [9.097, 1.572, 5.37], [7.254, 4.347, 17.429], [8.54, 3.92, 18.32], [4.488, 10.1, 8.34], [6.295, 1.896, 7.483], [3.357, 8.497, 9.88], [0.811, 1.296, 14.802], [5.653, 8.899, 6.166], [4.717, 10.113, 6.731], [10.487, 3.394, 6.673], [2.841, 2.707, 10.86], [1.508, 5.137, 12.734], [2.732, 5.952, 13.368], [4.799, 6.355, 24.647], [1.239, 6.367, 21.013], [4.98, 6.467, 18.839], [6.238, 9.858, 23.12], [7.646, 1.285, 20.539], [4.909, 6.914, 16.91], [6.076, 9.674, 17.132], [0.222, 9.838, 19.193], [2.801, 8.214, 20.569], [9.932, 7.078, 17.448], [6.799, 9.789, 20.733], [4.171, 8.313, 19.042], [2.357, 6.357, 24.596], [0.987, 2.857, 23.115], [10.05, 9.856, 24.647], [5.123, 1.108, 22.829], [3.703, 4.765, 18.54], [4.892, 2.723, 18.477], [8.891, 6.036, 20.285], [10.372, 8.107, 22.832], [5.446, 9.908, 18.925], [5.124, 8.106, 22.834], [0.381, 9.94, 17.191], [10.373, 4.608, 22.831], [0.442, 8.225, 16.076], [2.357, 2.857, 24.588], [2.533, 9.161, 15.844], [8.903, 4.605, 24.224], [6.24, 2.856, 23.125], [7.582, 4.498, 20.505], [10.05, 6.356, 24.647], [7.711, 7.831, 20.542], [3.737, 6.343, 20.554], [5.123, 4.605, 22.833], [2.399, 1.104, 22.633], [6.39, 2.902, 21.041], [0.988, 6.358, 23.121], [2.357, 9.86, 24.594], [3.651, 4.604, 24.221], [7.608, 2.859, 24.603], [7.651, 4.602, 22.64], [0.635, 8.463, 14.015], [2.562, 4.669, 20.44], [10.532, 6.649, 19.273], [7.651, 1.112, 22.64], [1.093, 4.856, 18.907], [7.65, 8.106, 22.639], [4.798, 9.856, 24.644], [3.651, 1.105, 24.219], [8.893, 2.949, 20.747], [6.237, 6.355, 23.123], [3.758, 2.881, 20.226], [3.652, 8.105, 24.222], [7.608, 9.86, 24.594], [6.426, 6.26, 21.004], [2.401, 4.608, 22.635], [1.287, 9.887, 20.988], [8.902, 8.106, 24.223], [10.051, 2.855, 24.644], [10.372, 1.106, 22.829], [1.751, 6.584, 16.031], [5.989, 7.701, 14.398], [4.798, 2.854, 24.647], [1.307, 2.913, 20.943], [0.991, 2.759, 17.052], [2.789, 1.086, 20.529], [7.608, 6.358, 24.596], [9.474, 8.441, 19.91], [3.76, 2.662, 16.865], [2.4, 8.106, 22.638], [0.988, 9.857, 23.119], [8.904, 1.106, 24.224], [7.223, 7.847, 16.408], [7.468, 5.57, 16.464], [10.401, 2.768, 19.041], [9.24, 0.713, 19.429], [3.964, 0.797, 18.594], [3.895, 9.97, 20.864], [4.05, 4.982, 15.339], [1.268, 3.693, 13.508], [6.336, 0.768, 11.337], [2.298, 4.519, 16.678], [6.611, 10.0, 13.325], [2.266, 0.785, 16.56], [9.394, 10.423, 13.814], [6.378, 4.956, 13.232], [6.275, 4.676, 18.794], [1.468, 8.133, 19.03], [6.391, 1.357, 19.0], [1.471, 0.989, 18.976], [3.668, 7.334, 14.933], [6.744, 7.708, 18.816], [6.363, 3.163, 16.764], [5.261, 3.418, 14.525]]}, "run_times": ["melt and quench of 2 cells with the learned potential PET-MAD, 64 runs (166 atoms): 2,112 to 5,669 s each on 4 vCPUs (AMD EPYC, Intel Xeon).", "r²SCAN relaxation, 128 runs (166 atoms): 172 to 1,540 s each on 16 vCPUs (AMD EPYC, Intel Xeon).", "HSE06 single point, 4 runs (166 atoms): 456 to 964 s each on 16 vCPUs (AMD EPYC, Intel Xeon)."]}